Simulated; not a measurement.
{"series": "Mo adatoms on graphene, under strain", "what_changes": "the biaxial strain", "about": "These values are gathered from the members' own records, and the series may have further members that aren't given here. A pair of members is compared in the methods that have both. The methods disagree on it if two put it in opposite orders, each by more than any stated margin, and it's otherwise too close to tell if one is within that margin. Signs are counted likewise. A percentage is null where the mean size is within the margin. Agreement between methods doesn't show that they're right.", "quantities": [{"quantity": "barrier for hopping, in the easiest direction, in eV", "methods_and_checks": ["Plane-wave PAW in the DFT code. Sites and paths were searched on a learned potential that was corrected to each member's first method, and were converged in every semilocal one, while any hybrid's values are single points. A barrier for hopping is the highest saddle on the lowest route that was found from the adatom's lowest site to a copy of it, less that site's energy. On flat faces, mostly of metals, r²SCAN+rVV10's barriers have a median error of 26% against 87 measurements, which misses our mark of 20%. Only 9 of them weren't on metals."], "members": [{"member": "no strain", "note": "Its own record lists a doubt.", "r²SCAN+rVV10": 0.009, "PBEsol": 0.43}, {"member": "1.5% of biaxial tension", "note": "Its own record lists a doubt.", "r²SCAN+rVV10": 0.006, "rev-vdW-DF2": 0.315, "PBEsol": 0.531}, {"member": "3% of biaxial tension", "note": "Its own record lists a doubt.", "r²SCAN+rVV10": 0.005, "rev-vdW-DF2": 0.383, "PBEsol": 0.637}], "agreement": {"margin": 0.02, "all methods": {"on_each_member's_sign": {"agree": 0, "disagree": 0, "too_close_to_tell": 3}, "on_each_pair's_order": {"agree": 0, "disagree": 0, "too_close_to_tell": 3}}, "PBEsol against r²SCAN+rVV10": {"on_each_member's_sign": {"agree": 0, "disagree": 0, "too_close_to_tell": 3}, "on_each_pair's_order": {"agree": 0, "disagree": 0, "too_close_to_tell": 3}, "mean_difference": 0.526, "mean_absolute_difference_as_percent_of_the_mean_size": null, "mean_absolute_difference_in_changes_between_members_as_percent_of_their_mean_size": null}, "rev-vdW-DF2 against r²SCAN+rVV10": {"on_each_member's_sign": {"agree": 0, "disagree": 0, "too_close_to_tell": 2}, "on_each_pair's_order": {"agree": 0, "disagree": 0, "too_close_to_tell": 1}, "mean_difference": 0.344, "mean_absolute_difference_as_percent_of_the_mean_size": null, "mean_absolute_difference_in_changes_between_members_as_percent_of_their_mean_size": null}}}, {"quantity": "adsorption energy, in eV", "methods_and_checks": ["Plane-wave PAW in the DFT code. Sites and paths were searched on a learned potential that was corrected to each member's first method, and were converged in every semilocal one, while any hybrid's values are single points. An adsorption energy is from the clean slab and the free atom, and is negative where the atom binds. Against 26 measured adsorption energies of metal atoms, nearly all on metals, r²SCAN+rVV10's median error is 26% (0.53 eV; always guessing the measured median gives 15%), and it binds too strongly in 21. That misses our mark of 10%."], "members": [{"member": "no strain", "note": "Its own record lists a doubt.", "r²SCAN+rVV10": -0.296, "rev-vdW-DF2": -0.482, "PBEsol": -0.802}, {"member": "1.5% of biaxial tension", "note": "Its own record lists a doubt.", "r²SCAN+rVV10": -0.346, "rev-vdW-DF2": -0.707, "PBEsol": -1.038}, {"member": "3% of biaxial tension", "note": "Its own record lists a doubt.", "r²SCAN+rVV10": -0.414, "rev-vdW-DF2": -0.932, "PBEsol": -1.274}], "agreement": {"margin": 0.02, "all methods": {"on_each_member's_sign": {"agree": 3, "disagree": 0}, "on_each_pair's_order": {"agree": 3, "disagree": 0}}, "rev-vdW-DF2 against r²SCAN+rVV10": {"on_each_member's_sign": {"agree": 3, "disagree": 0}, "on_each_pair's_order": {"agree": 3, "disagree": 0}, "mean_difference": -0.355, "mean_absolute_difference_as_percent_of_the_mean_size": 100.9, "mean_absolute_difference_in_changes_between_members_as_percent_of_their_mean_size": 281.4}, "PBEsol against r²SCAN+rVV10": {"on_each_member's_sign": {"agree": 3, "disagree": 0}, "on_each_pair's_order": {"agree": 3, "disagree": 0}, "mean_difference": -0.686, "mean_absolute_difference_as_percent_of_the_mean_size": 194.9, "mean_absolute_difference_in_changes_between_members_as_percent_of_their_mean_size": 300.0}}}]}